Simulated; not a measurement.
{"formula": "Ce4MgTi3O12", "space_group": "P-1", "property": "band gap", "method": {"name": "HSE06, without phonons or spin–orbit coupling", "program": "dft", "known_error": "In our tests on 44 magnetic insulators of 3d metals, HSE06 missed the measured gap, mostly an edge of absorption, by 0.7 eV on average, and was usually too wide."}, "notes": ["The least direct gap is taken within one spin.", "HSE06 can hold up moments and open a false gap in a compound that is really a metal, as many with one d electron or a mixed valence are.", "Coordinates of k are in the reciprocal axes of the conventional cell.", "The remaining notes are on the crystal's structure and ground state.", "r²SCAN+U can choose the wrong magnetic order, or give one to a crystal that really has none."], "caution": "The crystal's structure or ground state is in some doubt; see the notes after the results.", "values": {"band_gap_eV": 1.45, "gap_type": "indirect", "valence_top_at": "zone-boundary point k = (−0.5, 0.5, 0.5)", "conduction_bottom_at": "zone-boundary point k = (0.5, 0, −0.5)", "least_direct_gap_eV": 1.54, "least_direct_gap_at": "zone-boundary point k = (−0.5, 0.5, 0.5)", "sizes_of_the_largest_moments_within_atomic_spheres_μB": {"Ce": 0.95, "Ti": 0.65}}, "structure": {"cell": {"a": 5.558, "b": 5.625, "c": 7.857, "alpha": 89.32, "beta": 90.15, "gamma": 90.38}, "sites": [["Ce", "2i", 0.0117, 0.5494, 0.752], ["Ce", "2i", 0.4954, 0.043, 0.7517], ["Mg", "1a", 0, 0, 0], ["Ti", "1b", 0, 0, 0.5], ["Ti", "1e", 0.5, 0.5, 0], ["Ti", "1h", 0.5, 0.5, 0.5], ["O", "2i", 0.0858, 0.0188, 0.254], ["O", "2i", 0.2073, 0.3045, 0.544], ["O", "2i", 0.2179, 0.2996, 0.9555], ["O", "2i", 0.2987, 0.7996, 0.5454], ["O", "2i", 0.299, 0.7842, 0.9553], ["O", "2i", 0.4148, 0.5163, 0.2433]], "relaxed_in": "r²SCAN+U (U = 1 eV on Ce and 1.4 eV on Ti)", "starting_structure": "a guess, made by putting other elements into another crystal's structure, and relaxing or resizing it with learned potentials"}, "ground_state": {"method": "r²SCAN+U", "program": "dft", "energy_above_hull_meV_per_atom": 0, "band_gap_eV": 0.77, "magnetic_order": "ferromagnetic", "kind_of_order_is_decided_in_this_method": false}, "notes_on_the_results": {"notes": ["Both edges belong to the majority spin.", "The remaining notes are on the crystal's structure and ground state.", "The magnetic order is undecided, since the lowest states are too close to rank with confidence."]}, "run_times": {"this_property": ["HSE06 single point with band energies (20 atoms, 36 k-points, bands at 8 k-points, spin-polarised): 35 min on 16 vCPUs (Intel Xeon)."]}}